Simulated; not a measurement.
{"formula": "Ca2MnTiO6", "space_group": "P2_1/c", "property": "dielectric response", "method": {"name": "r²SCAN+U (U = 1.7 eV on Mn and 1.4 eV on Ti) finite displacements for the vibrations and the Born charges, by forces and Berry phases, and HSE06 perturbation theory for the electronic permittivity, at 0 K, in its magnetic order", "program": "dft", "known_error": "In our tests of this method on magnetic insulators in which HSE06 gave a value, most of them with a U, the electronic permittivity was typically 5% from the measured one (12 crystals, whose mean errors reached 10%), and the static one typically 7% (15, many measured at room temperature, whose mean errors reached 21%)."}, "notes": ["Perturbation theory here doesn't take r²SCAN with spin, so the electronic permittivity is HSE06's, on the same structure.", "The indices and the reflectance, at normal incidence, hold well below the gap and above the vibrations, and the polarisability is by Clausius and Mossotti's relation. A single permittivity is a mean over directions, and the single index and the reflectance follow from the mean electronic permittivity. The principal indices are listed lowest first, and the birefringence is their spread.", "Tensors have x along a and y in the plane of a and b, and a Born tensor is that of the atom at its site's listed position, with a row for each direction of the field. An element's sites are numbered in the structure's order.", "The listed frequencies are harmonic, at Γ and transverse, with each degenerate set given once. Stability away from Γ wasn't calculated.", "The remaining notes are on the crystal's structure and ground state.", "In our tests on oxides, the gap in r²SCAN with a U missed measured ones by 0.5 eV on average, and was about as often too wide as too narrow.", "r²SCAN+U can choose the wrong magnetic order, or give one to a crystal that really has none."], "caution": "The crystal's structure or ground state is in some doubt; see the notes after the results.", "structure": {"cell": {"a": 5.31, "b": 5.363, "c": 9.209, "beta": 125.12}, "sites": [["Ca", "4e", 0.2421, 0.0378, 0.7495], ["Mn", "2a", 0, 0, 0], ["Ti", "2d", 0.5, 0, 0.5], ["O", "4e", 0.1715, 0.2159, 0.4635], ["O", "4e", 0.2472, 0.7094, 0.4631], ["O", "4e", 0.3167, 0.0146, 0.2464]], "relaxed_in": "r²SCAN+U (U = 1.7 eV on Mn and 1.4 eV on Ti)", "starting_structure": "a calculated one from the Materials Project"}, "values": {"static_permittivity": 44.9, "electronic_permittivity": 5.74, "ionic_permittivity": 39.2, "refractive_index": 2.4, "principal_refractive_indices": [2.391, 2.392, 2.404], "birefringence": 0.014, "reflectance_below_the_gap": 0.169, "electronic_polarisability_Å3_per_formula_unit": 15.7, "static_permittivity_tensor": [[45.4, 0, 0.3], [0, 47.3, 0], [0.3, 0, 42.1]], "electronic_permittivity_tensor": [[5.72, 0, 0], [0, 5.78, 0], [0, 0, 5.72]], "born_charges_e": [{"site": "Ca", "mean": 2.44, "tensor": [[2.47, 0.15, -0.02], [0.21, 2.43, -0.01], [0.01, -0.02, 2.42]]}, {"site": "Mn", "mean": 5.39, "tensor": [[5.35, 0.44, -0.62], [-0.37, 5.44, 0.03], [0.54, 0.11, 5.38]]}, {"site": "Ti", "mean": 7.28, "tensor": [[7.26, 0.76, 1.03], [-0.7, 7.31, -0.04], [-0.89, -0.22, 7.28]]}, {"site": "O1", "mean": -2.92, "tensor": [[-3.5, 1.68, -0.06], [1.86, -3.53, -0.02], [0.03, -0.07, -1.72]]}, {"site": "O2", "mean": -2.94, "tensor": [[-3.45, -1.8, -0.09], [-1.73, -3.62, -0.12], [0.03, -0.07, -1.73]]}, {"site": "O3", "mean": -2.92, "tensor": [[-1.82, -0.04, -0.03], [0.13, -1.65, -0.01], [0.1, 0.05, -5.3]]}], "infrared_active_frequencies_cm-1": [142, 151, 155, 177, 193, 206, 217, 224, 229, 247, 252, 267, 272, 283, 303, 308, 322, 333, 340, 364, 394, 431, 434, 439, 474, 474, 481, 513, 527, 540, 545, 556, 557], "permittivity_that_each_adds": [0.12, 0.69, 1.3, 1.65, 0.16, 2.05, 0.44, 3.38, 0.87, 9.63, 5.69, 7.79, 0.19, 1.06, 0.08, 0.46, 0.65, 0.11, 0.46, 0.03, 0.03, 0.05, 0.21, 0.22, 0.0, 0.02, 0.04, 0.0, 0.26, 0.34, 0.68, 0.5, 0.0], "other_optical_frequencies_cm-1": [153, 166, 179, 186, 190, 214, 232, 252, 254, 287, 329, 350, 356, 383, 456, 462, 469, 493, 561, 567, 571, 742, 769, 799], "highest_polar_longitudinal_frequency_cm-1": 801}, "ground_state": {"method": "r²SCAN+U", "program": "dft", "energy_above_hull_meV_per_atom": 0, "magnetic_order": "antiferromagnetic"}, "notes_on_the_results": {"notes": ["Of the 39.2 that the ions add to the mean permittivity, 9.63 comes from the vibration at 247 cm⁻¹ (kinetic energy 47% Ti and 39% O), 7.79 from that at 267 cm⁻¹ (46% Ti, 41% O and 11% Mn) and 5.69 from that at 252 cm⁻¹ (40% Ti, 24% O, 24% Mn and 12% Ca). The lowest vibration that adds 0.1 or more is at 142 cm⁻¹ (49% Ca, 21% O, 18% Ti and 12% Mn), and adds 0.12. The polar vibrations' mean frequency, weighted by what each adds and taken over inverse squares, is 238 cm⁻¹.", "The lowest optical vibration's kinetic energy is 49% Ca, 21% O, 18% Ti and 12% Mn, and the highest one's 100% O.", "The structure's symmetry forbids piezoelectricity.", "For comparison, the crystal was relaxed again and calculated wholly in PBEsol, with a U of 3.9 eV on Mn. Its volume there is 1.0% smaller. Its gap on the k-mesh is then 1.68 eV. That gives a mean electronic permittivity of 7.23 and a static one of 44.1, with the lowest vibration at 137 cm⁻¹. That relaxation, and any run in PBEsol with phonons or Berry phases, count in this record's times, but not in its values.", "The remaining notes are on the crystal's structure and ground state.", "In rougher runs, whose k-points may differ, another magnetic order lies only 2.5 meV per Mn above the one that is given, and has a gap in r²SCAN+U that is about 0.4 eV wider."]}, "run_times": {"this_property": ["r²SCAN+U finite-difference Γ-point phonons with their ground state (20 atoms, 72 k-points, spin-polarised): 9.9 min on 16 vCPUs (AMD EPYC).", "r²SCAN+U single point with Berry-phase polarisation, 31 runs (20 atoms, 144 k-points, spin-polarised): 18 to 51 s each on 16 vCPUs, summing to 15 min.", "HSE06 single point (20 atoms, 24 k-points, spin-polarised): 30 s on 16 vCPUs (AMD EPYC).", "HSE06 DFPT permittivity and Born charges with their ground state (20 atoms, 24 k-points, further k-points of its own for the field's response, spin-polarised): 11 min on 32 vCPUs (AMD EPYC).", "PBEsol+U single point (20 atoms, 48 k-points, spin-polarised): 5 s on 16 vCPUs (AMD EPYC).", "PBEsol+U single point (20 atoms, 200 k-points, spin-polarised): 68 s on 4 vCPUs (Intel Xeon 6975P-C).", "PBEsol+U relaxation (20 atoms, 48 k-points, spin-polarised, 5 steps): 42 s on 4 vCPUs (Intel Xeon 6975P-C).", "PBEsol+U single point with band energies, 3 runs (20 atoms, 200 k-points, spin-polarised): from 15 s (bands at 15 k-points) to 23 s (bands at 54 k-points) on 16 vCPUs (AMD EPYC), summing to 61 s.", "PBEsol+U DFPT Γ-point phonons, permittivity and Born charges with their ground state (20 atoms, 72 k-points, further k-points of its own for the field's response, spin-polarised): 3.1 min on 16 vCPUs (AMD EPYC).", "Together these used 14 vCPU-hours."]}}